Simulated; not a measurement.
{"series": "Wet etching of SiF₃–OGe(OH)₃, with 3 further water molecules", "what_changes": "the etchant", "about": "These values are gathered from the members' own records, and the series may have further members that aren't given here. A pair of members is compared in the methods that have both. The methods disagree on it if two put it in opposite orders, each by more than any stated margin, and it's otherwise too close to tell if one is within that margin. Signs are counted likewise. A percentage is null where the mean size is within the margin. Agreement between methods doesn't show that they're right.", "quantities": [{"quantity": "the free-energy barrier at 25 °C, in kJ/mol, as the largest rise from the separate reactants, their complex or an intermediate", "methods_and_checks": ["Each cluster is a free molecule, whose name gives the bond that breaks after a dash, or as atoms 1 and 2 of its SMILES, and one step's rate isn't a film's etch rate. The functionals' values are def2-TZVPD single points by PySCF 2.15.1, in SMD water unless another continuum is named, on B3LYP-D4's structures, which a learned potential proposed, and with B3LYP-D4's vibrations. Any CCSD(T) is Psi4 1.11's DLPNO, with MP2's correction to the basis limit and ωB97M-V's solvation. The separate reactants are the cluster alone, and the etchant with its waters, each at 1 mol/L but for water, which is pure. Every method's barrier is along the path whose top is the lowest found by ωB97M-V, though it may start from a minimum beside that path, and every method's highest free energy is on that same path, which needn't be the lowest by the other methods. These calculations missed their check against measurements. ωB97M-V's barriers are 13 kJ/mol (17%) off on average for molecules in water, and order 49 of 53 clearly different pairs rightly, but its differences are about as far off as the measured ones are large. Against films' etch rates it's 27 kJ/mol (30%) off for Si, Ge and their compounds, and 44 (54%) too low for metals' oxides. It orders only 24 of 35 clear pairs of films rightly, and wrongly makes nitride faster than silica in dilute HF, and Ge slower than Si in H₂O₂.", {"for": ["OH⁻", "H₃O⁺ (hydrolysis)", "water, helped by H₃PO₄"], "about": "Water's own path also runs in such a bath, so a barrier above water's doesn't mean that this etchant slows the step."}, {"for": ["H₃O⁺ (hydrolysis)"], "about": "H₃O⁺ has to stay beside the bond, and one of its own few waters attacks, so its barrier is probably higher than in a bath. "}, {"for": ["HF with H₃O⁺"], "about": "The etchant's parts start together, and the cost of bringing them together from a dilute bath is left out."}], "members": [{"member": "water", "note": "Associative.", "ωB97M-V": 26.6, "PBE0-D3(BJ)": 27.6, "r²SCAN-D4": 27.9, "LC-ωPBE-D3(BJ)": 31.1, "ωB97M-V in C-PCM": 32.7}, {"member": "OH⁻", "note": "Associative. Its record lists a doubt.", "ωB97M-V": 62.8, "PBE0-D3(BJ)": 70.2, "r²SCAN-D4": 65.8, "LC-ωPBE-D3(BJ)": 61.1, "ωB97M-V in C-PCM": 72.6}, {"member": "H₃O⁺ (hydrolysis)", "note": "Associative.", "PBE0-D3(BJ)": 60.6, "r²SCAN-D4": 54.4, "LC-ωPBE-D3(BJ)": 64.6, "ωB97M-V in C-PCM": 80.0}, {"member": "HF", "note": "Associative. Its record lists a doubt.", "ωB97M-V": 32.6, "PBE0-D3(BJ)": 32.7, "r²SCAN-D4": 28.0, "LC-ωPBE-D3(BJ)": 35.0, "ωB97M-V in C-PCM": 42.5}, {"member": "F⁻", "note": "Associative.", "ωB97M-V": 40.4, "PBE0-D3(BJ)": 40.4, "r²SCAN-D4": 29.0, "LC-ωPBE-D3(BJ)": 35.6, "ωB97M-V in C-PCM": 49.8}, {"member": "HF₂⁻", "note": "Associative. Its record lists a doubt.", "ωB97M-V": 24.7, "PBE0-D3(BJ)": 33.0, "r²SCAN-D4": 26.2, "LC-ωPBE-D3(BJ)": 29.2, "ωB97M-V in C-PCM": 26.8}, {"member": "HF with H₃O⁺", "note": "Associative. Its zero leaves out the coming together of HF and H₃O⁺ from a dilute bath, whose free energy is +21 kJ/mol by ωB97M-V at 1 mol/L, from three waters round each.", "ωB97M-V": 37.9, "PBE0-D3(BJ)": 39.8, "r²SCAN-D4": 33.3, "LC-ωPBE-D3(BJ)": 42.4, "ωB97M-V in C-PCM": 59.6}, {"member": "H₃PO₄", "note": "Associative.", "ωB97M-V": 39.7, "PBE0-D3(BJ)": 41.0, "r²SCAN-D4": 38.7, "LC-ωPBE-D3(BJ)": 40.6, "ωB97M-V in C-PCM": 43.2}, {"member": "water, helped by H₃PO₄", "note": "Associative. Its record lists a doubt.", "ωB97M-V": 41.3, "PBE0-D3(BJ)": 44.2, "r²SCAN-D4": 41.9, "LC-ωPBE-D3(BJ)": 43.3, "ωB97M-V in C-PCM": 45.5}]}, {"quantity": "the path's highest free energy above the separate reactants at 25 °C, in kJ/mol", "methods_and_checks": ["Each cluster is a free molecule, whose name gives the bond that breaks after a dash, or as atoms 1 and 2 of its SMILES, and one step's rate isn't a film's etch rate. The functionals' values are def2-TZVPD single points by PySCF 2.15.1, in SMD water unless another continuum is named, on B3LYP-D4's structures, which a learned potential proposed, and with B3LYP-D4's vibrations. Any CCSD(T) is Psi4 1.11's DLPNO, with MP2's correction to the basis limit and ωB97M-V's solvation. The separate reactants are the cluster alone, and the etchant with its waters, each at 1 mol/L but for water, which is pure. Every method's barrier is along the path whose top is the lowest found by ωB97M-V, though it may start from a minimum beside that path, and every method's highest free energy is on that same path, which needn't be the lowest by the other methods. These calculations missed their check against measurements. ωB97M-V's barriers are 13 kJ/mol (17%) off on average for molecules in water, and order 49 of 53 clearly different pairs rightly, but its differences are about as far off as the measured ones are large. Against films' etch rates it's 27 kJ/mol (30%) off for Si, Ge and their compounds, and 44 (54%) too low for metals' oxides. It orders only 24 of 35 clear pairs of films rightly, and wrongly makes nitride faster than silica in dilute HF, and Ge slower than Si in H₂O₂.", {"for": ["OH⁻", "H₃O⁺ (hydrolysis)", "water, helped by H₃PO₄"], "about": "Water's own path also runs in such a bath, so a barrier above water's doesn't mean that this etchant slows the step."}, {"for": ["H₃O⁺ (hydrolysis)"], "about": "H₃O⁺ has to stay beside the bond, and one of its own few waters attacks, so its barrier is probably higher than in a bath. "}, {"for": ["HF with H₃O⁺"], "about": "The etchant's parts start together, and the cost of bringing them together from a dilute bath is left out."}], "members": [{"member": "water", "ωB97M-V": 26.6, "PBE0-D3(BJ)": 27.6, "r²SCAN-D4": 21.3, "LC-ωPBE-D3(BJ)": 31.1, "ωB97M-V in C-PCM": 32.7}, {"member": "OH⁻", "ωB97M-V": -8.3, "PBE0-D3(BJ)": -4.8, "r²SCAN-D4": -13.6, "LC-ωPBE-D3(BJ)": 1.6, "ωB97M-V in C-PCM": -15.7}, {"member": "H₃O⁺ (hydrolysis)", "PBE0-D3(BJ)": 60.6, "r²SCAN-D4": 54.4, "LC-ωPBE-D3(BJ)": 64.6, "ωB97M-V in C-PCM": 80.0}, {"member": "HF", "ωB97M-V": 32.6, "PBE0-D3(BJ)": 31.9, "r²SCAN-D4": 22.5, "LC-ωPBE-D3(BJ)": 35.0, "ωB97M-V in C-PCM": 42.5}, {"member": "F⁻", "ωB97M-V": 13.6, "PBE0-D3(BJ)": 9.5, "r²SCAN-D4": 2.2, "LC-ωPBE-D3(BJ)": 18.3, "ωB97M-V in C-PCM": 5.2}, {"member": "HF₂⁻", "ωB97M-V": 24.7, "PBE0-D3(BJ)": 20.1, "r²SCAN-D4": 12.0, "LC-ωPBE-D3(BJ)": 29.2, "ωB97M-V in C-PCM": 17.0}, {"member": "HF with H₃O⁺", "ωB97M-V": 37.9, "PBE0-D3(BJ)": 39.8, "r²SCAN-D4": 33.3, "LC-ωPBE-D3(BJ)": 42.4, "ωB97M-V in C-PCM": 59.6}, {"member": "H₃PO₄", "ωB97M-V": 36.8, "PBE0-D3(BJ)": 35.6, "r²SCAN-D4": 27.7, "LC-ωPBE-D3(BJ)": 34.0, "ωB97M-V in C-PCM": 42.5}, {"member": "water, helped by H₃PO₄", "ωB97M-V": 41.3, "PBE0-D3(BJ)": 42.1, "r²SCAN-D4": 35.2, "LC-ωPBE-D3(BJ)": 40.1, "ωB97M-V in C-PCM": 45.5}]}, {"quantity": "the free energy of the whole reaction with the neutral reagent, between separate molecules with no explicit water at 25 °C, in kJ/mol", "methods_and_checks": ["Each cluster is a free molecule, whose name gives the bond that breaks after a dash, or as atoms 1 and 2 of its SMILES, and one step's rate isn't a film's etch rate. The functionals' values are def2-TZVPD single points by PySCF 2.15.1, in SMD water unless another continuum is named, on B3LYP-D4's structures, which a learned potential proposed, and with B3LYP-D4's vibrations. Any CCSD(T) is Psi4 1.11's DLPNO, with MP2's correction to the basis limit and ωB97M-V's solvation. The separate reactants are the cluster alone, and the etchant with its waters, each at 1 mol/L but for water, which is pure.", "Against eight measured equilibria, ωB97M-V's net reactions are 28 kJ/mol (109%) too favourable for the four in which HF replaces a borate's OH, and 6 (47%) off on average for the rest.", {"for": ["HF"], "about": "Against the NBS tables (Wagman et al., J. Phys. Chem. Ref. Data 11, Suppl. 2, 1982), ωB97M-V in SMD hydrates a lone HF 14 kJ/mol (43%) too weakly, and a water 4 kJ/mol (16%) too strongly, which by itself makes the side with HF too high."}], "members": [{"member": "water", "ωB97M-V": -3.4, "PBE0-D3(BJ)": -3.8, "r²SCAN-D4": -5.0, "LC-ωPBE-D3(BJ)": -2.1, "CCSD(T)": -3.6, "ωB97M-V in C-PCM": -3.0}, {"member": "HF", "ωB97M-V": -15.2, "PBE0-D3(BJ)": -14.6, "r²SCAN-D4": -19.8, "LC-ωPBE-D3(BJ)": -11.6, "CCSD(T)": -18.0, "ωB97M-V in C-PCM": -12.3}, {"member": "H₃PO₄", "ωB97M-V": 21.0, "PBE0-D3(BJ)": 20.2, "r²SCAN-D4": 19.9, "LC-ωPBE-D3(BJ)": 20.9, "CCSD(T)": 19.0, "ωB97M-V in C-PCM": 22.2}], "agreement": {"margin": 4.0, "all methods": {"on_each_member's_sign": {"agree": 2, "disagree": 0, "too_close_to_tell": 1}, "on_each_pair's_order": {"agree": 3, "disagree": 0}}, "PBE0-D3(BJ) against ωB97M-V": {"on_each_member's_sign": {"agree": 2, "disagree": 0, "too_close_to_tell": 1}, "on_each_pair's_order": {"agree": 3, "disagree": 0}, "mean_difference": -0.2, "mean_absolute_difference_as_percent_of_the_mean_size": 4.5, "mean_absolute_difference_in_changes_between_members_as_percent_of_their_mean_size": 3.9}, "r²SCAN-D4 against ωB97M-V": {"on_each_member's_sign": {"agree": 2, "disagree": 0, "too_close_to_tell": 1}, "on_each_pair's_order": {"agree": 3, "disagree": 0}, "mean_difference": -2.43, "mean_absolute_difference_as_percent_of_the_mean_size": 18.4, "mean_absolute_difference_in_changes_between_members_as_percent_of_their_mean_size": 9.7}, "LC-ωPBE-D3(BJ) against ωB97M-V": {"on_each_member's_sign": {"agree": 2, "disagree": 0, "too_close_to_tell": 1}, "on_each_pair's_order": {"agree": 3, "disagree": 0}, "mean_difference": 1.6, "mean_absolute_difference_as_percent_of_the_mean_size": 12.6, "mean_absolute_difference_in_changes_between_members_as_percent_of_their_mean_size": 10.2}, "CCSD(T) against ωB97M-V": {"on_each_member's_sign": {"agree": 2, "disagree": 0, "too_close_to_tell": 1}, "on_each_pair's_order": {"agree": 3, "disagree": 0}, "mean_difference": -1.67, "mean_absolute_difference_as_percent_of_the_mean_size": 12.6, "mean_absolute_difference_in_changes_between_members_as_percent_of_their_mean_size": 7.2}, "ωB97M-V in C-PCM against ωB97M-V": {"on_each_member's_sign": {"agree": 2, "disagree": 0, "too_close_to_tell": 1}, "on_each_pair's_order": {"agree": 3, "disagree": 0}, "mean_difference": 1.5, "mean_absolute_difference_as_percent_of_the_mean_size": 11.4, "mean_absolute_difference_in_changes_between_members_as_percent_of_their_mean_size": 6.9}}}]}